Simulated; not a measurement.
{"formula": "Sc4Co", "space_group": "I4_1/amd", "property": "magnetic moments under pressure", "method": {"name": "r²SCAN, from cells of slightly less and more volume with the shape and atoms relaxed, at 0 K", "program": "dft", "known_error": "In our tests of r²SCAN on three strongly magnetic metals, the net moment's fall with pressure was within 12% of the measured one in two of them, but three times too small in YFe₂, and in 29 crystals whose d ln m/d ln V was 1 or more, another meta-GGA found no magnetic order in half, and typically differed by a factor of two in the rest."}, "notes": ["The remaining notes are on the crystal's structure and ground state.", "Another structure of this formula, one from Alexandria in space group I4/m, lies 44 meV per atom below the crystal.", "r²SCAN puts the magnetic metals Cr, Fe and Co too low in energy beside many of their compounds, so one that has been made can seem unstable, most of all where that element is among its competing phases."], "caution": "The crystal's structure or ground state is in some doubt; see the notes after the results.", "structure": {"origin_choice": 2, "cell": {"a": 7.677, "c": 7.505}, "sites": [["Sc", "16h", 0, 0.0497, 0.207], ["Co", "4a", 0, 0.75, 0.125]], "relaxed_in": "r²SCAN", "starting_structure": "a calculated one from the Alexandria database"}, "values": {"log_moment_slope_with_log_volume": 0.55, "hydrostatic_bulk_modulus_GPa": 64.0}, "ground_state": {"method": "r²SCAN", "program": "dft", "energy_above_hull_meV_per_atom": 59, "magnetic_order": "ferromagnetic", "kind_of_order_is_decided_in_this_method": false}, "notes_on_the_results": {"notes": ["With 2% less and more volume (steps of 0.02 in ln V), and the shape and atoms relaxed, in the same magnetic order, the pressure changes by +1.33 and −1.23 GPa, which is a bulk modulus of 64.0 GPa. Each 1% of volume changes a by 0.32% and c by 0.35%.", "The integral of the spin density's size, which is 0.20 μB per atom, changes by −1.14% when squeezed and by +1.06% when stretched, so d ln m/d ln V is 0.55. The net moment changes by +0.003 and −0.006 μB per formula unit.", "The remaining notes are on the crystal's structure and ground state.", "The magnetic order is undecided, since a rougher run with opposed spins, which are slight within the atomic spheres, ended near or below parallel spins and wasn't followed up. DFT often gives a metal weak moments that the real one lacks, so this one's may not be real."]}, "run_times": {"this_property": ["r²SCAN relaxation in a fixed cell, 7 runs (10 atoms, 8×8×8 k-mesh, spin-polarised): from 20 s (1 step) to 52 s (4 steps) on 16 vCPUs (Intel Xeon), summing to 4.5 min."]}}